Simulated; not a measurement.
{"formula": "MgVCoRu", "space_group": "F-43m", "property": "optical response and colour of a metal", "method": {"name": "r²SCAN", "program": "dft", "known_error": "In our tests on 21 metals, its reflectance near 633 nm missed the measured one by 4 percentage points in the median, but by 19 to 28 in copper, TiN and AuAl₂, and in an earlier test by 38 in VN."}, "notes": ["The spectrum is that of independent particles, without local fields or spin–orbit coupling. The free electrons' damping isn't calculated, but taken as 0.1 eV. The transitions between bands are smeared by 0.1 eV, and their lifetimes, which would smooth peaks and dips, are left out.", "A reflectance is a flat surface's at normal incidence, and the colour is that of its mirror reflection in daylight. They and ε are means over polarisations. The film is free-standing and has that mean ε, and the sunlight is AM1.5G. The sphere is far smaller than the wavelength, and a value for a range is a mean over photon energy.", "These are the figures of the magnetic order that is given, and can change much with that order. The plasma energy and colour can be far off if the moments are false. Its magnetic order, with its orbitals, has less symmetry than the structure, and so adds to any difference between polarisations. Domains, or warmth, would average that part out.", "The lowest plasmon is taken as the first energy at which ε₁ rises through zero with an ε₂ under 2, or under 5 if that zero is sharp. The strongest peak of energy loss can lie far higher. Over 8 eV ε₁ often grazes zero, so the plasmon can be many eV wide, and another zero could have counted. Its energy hasn't been tested against measurement.", "The remaining notes are on the crystal's structure and ground state.", "r²SCAN puts the magnetic metals Cr, Fe and Co too low in energy beside many of their compounds, so one that has been made can seem unstable, most of all where that element is among its competing phases.", "r²SCAN can give a metal moments that are too large, or that the real one lacks, and can choose the wrong order."], "structure": {"cell": {"a": 5.919}, "sites": [["Mg", "4a", 0, 0, 0], ["V", "4b", 0.5, 0.5, 0.5], ["Co", "4c", 0.25, 0.25, 0.25], ["Ru", "4d", 0.75, 0.75, 0.75]], "relaxed_in": "r²SCAN", "starting_structure": "a calculated one from the Alexandria database"}, "values": {"unscreened_plasma_energy_of_free_electrons_eV": 1.94, "lowest_plasmon_eV": 16.87, "interband_onset_eV": null, "reflectance_percent": {"450 nm": 64, "550 nm": 64, "633 nm": 65, "650 nm": 65}, "permittivity_at_633_nm": {"ε1": 5.2, "ε2": 48}, "interband_ε2": {"0.5 eV": 57, "0.75 eV": 44, "1 eV": 39, "1.25 eV": 38, "1.5 eV": 39, "2 eV": 46, "3 eV": 25, "5 eV": 7.9}, "colour_CIELAB": {"L*": 84, "a*": 1, "b*": 0, "C*": 1}, "sunlight_absorbed_by_an_opaque_piece_percent": 38, "daylight_through_a_10_nm_film_percent": 10, "width_of_hyperbolic_range_eV": null, "absorption_of_a_small_sphere_in_water_um2_per_um3": {"400 to 700 nm": 8.0, "700 to 1350 nm": 2.6}, "mean_interband_ε2_from_800_to_2500_nm": 42}, "ground_state": {"method": "r²SCAN", "program": "dft", "energy_above_hull_meV_per_atom": 104, "magnetic_order": "antiferromagnetic"}, "notes_on_the_results": {"notes": ["The mean ε₁ first rises through zero at 0.15 eV, but with an ε₂ of 150 that is too damped to count as a plasmon. The lowest zero that is sharp, or has little loss, is the plasmon at 16.87 eV.", "Up to 8 eV, the mean ε₂ of the transitions between bands has a local peak of 48 at 1.9 eV. It is already over 1 at 0.3 eV, the lowest energy that is looked at, so no onset is given. A clear window, in which it stays under 1 just above the plasmon, is looked for only where the plasmon lies under 5 eV.", "At 633 nm, depending on the polarisation, the reflectance runs from 64 to 67%, a contrast of 3 points.", "The absorption of a small sphere of it in water has no strong, clear peak between 0.5 and 5 eV, but rises to 63 μm² per μm³ by 5 eV. The sphere's plasmon needs ε₁ near −3.5 and a small ε₂.", "From 2.02 eV to 2.31 eV, ε₁ is negative for one polarisation and positive for another. But to count as hyperbolic it has to be larger in size than ε₂ in both, and no such range is 0.05 eV wide. Within that stretch it comes nearest at 2.05 eV, where ε is −1.7 + 46i along c and 1.6 + 41i along a.", "The order of its spins splits polarisations that the structure makes alike, so its contrast between polarisations and any hyperbolic range may owe something to that order, and aren't given as values."]}, "run_times": {"this_property": ["r²SCAN single point with independent-particle optics (8 atoms, 2,048 k-points, 121 bands, k·p interpolation between the k-points, spin-polarised): 4.6 min on 16 vCPUs (Intel Xeon)."]}}